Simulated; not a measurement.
{"formula": "Dy2W3O12", "space_group": "C2/c", "property": "elastic stiffness", "method": {"name": "r²SCAN, from the stresses under strains of about 1% with the atoms relaxed, at 0 K", "program": "our DFT code", "known_error": "In our tests of r²SCAN on semiconductors and insulators without moments, the bulk modulus was typically 6% from the measured one (167 crystals), and the shear modulus 4%, mostly too high (57)."}, "notes": ["The constants are the independent ones, in Voigt's notation, with x along a and y in the plane of a and b.", "The first three moduli are a polycrystal's, as Hill's means of Reuss's and Voigt's bounds, and they give the sound speeds and the Debye temperature. The hydrostatic bulk modulus is a single crystal's, in the limit of zero pressure. The minimum conductivity is Cahill's estimate of what vibrations alone would carry in the same solid fully disordered, at high temperature, and isn't the crystal's.", "An elastically stable crystal can still have unstable vibrations.", "With 4f held in the core, any softening from those electrons' order or their response to a strain is left out. In our tests on 19 such crystals of trivalent lanthanides, eight of them elements, the bulk modulus was typically 4% from the measured one.", "The values leave out spin–orbit coupling.", "The remaining notes are on the crystal's structure and ground state.", "Dy is calculated as trivalent, with its 4f electrons held in the core, so their moment and levels are left out. Its PAW file is pslibrary's, regenerated with an added f projector that was set by agreement with VASP.", "The gap in r²SCAN is usually too narrow, but the 4f levels that are left out, above all Pr's and Tb's, can really lie inside a wide gap, and make the real one narrower still.", "The ground state's values with spin–orbit coupling are our DFT code's without it, plus the changes that VASP finds in r²SCAN, since our DFT code can't add it with our PAW files that hold 4f electrons in the core."], "values": {"bulk_modulus_GPa": 82.2, "shear_modulus_GPa": 40.4, "young_modulus_GPa": 104, "poisson_ratio": 0.29, "elastically_stable": true, "elastic_constants_GPa": {"C11": 159, "C12": 32.9, "C13": 58.9, "C22": 133, "C23": 60.1, "C33": 149, "C44": 38.7, "C55": 31.5, "C66": 44.8, "C15": 3.9, "C25": 6.8, "C35": -14.1, "C46": 2.5}, "density_g_per_cm3": 7.78, "hydrostatic_bulk_modulus_GPa": 81.6, "bulk_modulus_bounds_GPa": [81.6, 82.8], "shear_modulus_bounds_GPa": [38.4, 42.3], "universal_anisotropy_index": 0.52, "bulk_over_shear_modulus": 2.04, "young_moduli_along_x_y_z_GPa": [133, 103, 99.1], "linear_compressibilities_along_x_y_z_per_TPa": [4.12, 5.19, 2.96], "longitudinal_sound_speed_km_per_s": 4.18, "transverse_sound_speed_km_per_s": 2.28, "mean_sound_speed_km_per_s": 2.54, "debye_temperature_K": 318, "minimum_lattice_thermal_conductivity_W_per_m_K": 0.86}, "measured": ["Measured: density 7690 kg/m³.", "Measured: density 7690 kg/m³, or 7.69 g/cm³."], "structure": {"cell": {"a": 7.581, "b": 11.285, "c": 11.287, "beta": 109.21}, "sites": [["Dy", "8f", 0.1658, 0.1232, 0.0922], ["W", "4e", 0, 0.8684, 0.25], ["W", "8f", 0.1467, 0.3913, 0.5534], ["O", "8f", 0.0527, 0.2817, 0.441], ["O", "8f", 0.0613, 0.4625, 0.9217], ["O", "8f", 0.1339, 0.048, 0.458], ["O", "8f", 0.1296, 0.2086, 0.8931], ["O", "8f", 0.1692, 0.0404, 0.7203], ["O", "8f", 0.2239, 0.3172, 0.7017]], "relaxed_in": "r²SCAN", "starting_structure": "a calculated one from the Materials Project"}, "ground_state": {"method": "r²SCAN", "program": "our DFT code", "energy_above_hull_meV_per_atom": 0, "magnetic_order_without_4f_moments": "none"}, "run_times": {"this_property": ["Our DFT code, r²SCAN relaxation in a fixed cell for the elastic constants, 9 runs (34 atoms, 45 k-points): from 24 s (4 steps) to 45 s (6 steps) on 16 vCPUs (AMD EPYC), summing to 5.3 min."]}}